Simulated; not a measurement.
{"formula": "BaPdTe", "space_group": "P-6m2", "property": "spin–orbit splittings at the band edges", "method": {"name": "r²SCAN with spin–orbit coupling", "program": "dft", "known_error": "In our tests on 11 semiconductors with no atom heavier than tellurium, r²SCAN's split-off energies were typically 5% under the measured ones (in Carrier and Wei, arXiv:cond-mat/0403409), while its gaps are usually too narrow, and its spin splittings have had only one test against measurement (Sakano et al., arXiv:1205.3005)."}, "notes": ["The bands, and so the gap, were made self-consistent with spin–orbit coupling, with no atom moved.", "The remaining notes are on the crystal's structure and ground state.", "Without spin–orbit coupling, a narrow gap in r²SCAN+rVV10 of a compound of Sb, Te, Hg or Tl can be too wide as well as too narrow."], "caution": "Some of these results are doubtful; see the notes after them.", "values": {"r²SCAN_gap_without_the_coupling_eV": 0.23, "r²SCAN_gap_with_the_coupling_eV": 0.17, "valence_top_at": "A", "conduction_bottom_at": "Γ", "valence_spin_splitting_meV": 0, "valence_spin_splitting_coefficient_α_eV_Å": 0.07, "conduction_spin_splitting_meV": 0, "conduction_spin_splitting_coefficient_α_eV_Å": "under 0.05"}, "structure": {"cell": {"a": 4.702, "c": 13.558}, "sites": [["Ba", "1a", 0, 0, 0], ["Ba", "2g", 0, 0, 0.3336], ["Pd", "1d", "1/3", "2/3", 0.5], ["Pd", "2i", "2/3", "1/3", 0.165], ["Te", "1f", "2/3", "1/3", 0.5], ["Te", "2h", "1/3", "2/3", 0.1684]], "relaxed_in": "r²SCAN+rVV10", "starting_structure": "a calculated one from the Alexandria database"}, "ground_state": {"method": "r²SCAN+rVV10", "program": "dft", "energy_above_hull_meV_per_atom": 50, "magnetic_order": "none"}, "notes_on_the_results": {"notes": ["r²SCAN's gap with the coupling, 0.17 eV, is well under HSE06's with spin–orbit coupling, 0.51, which can make the spin splittings many times too large.", "Without the coupling, neither edge is a threefold level that lies clear of the other bands, so no split-off energy is given.", "Spins at the valence edge: the band's two branches lie within 1 meV of each other. Near A they part by 2αk, with a linear coefficient α of 0.07 eV Å along [0 0 1] and next to nothing across it. The two branches carry next to no spin.", "Spins at the conduction edge: the band's two branches lie within 1 meV of each other. Near Γ they have no splitting that is linear in k, or one with a coefficient under 0.05 eV Å."]}, "run_times": {"this_property": ["r²SCAN single point, 2 runs (9 atoms): 11 s (50 k-points) and 18 s (192 k-points) on 4 vCPUs (Intel Xeon).", "r²SCAN single point with band energies, 2 runs (9 atoms, 147 k-points): 21 s (bands at 12 k-points) and 39 s (bands at 58 k-points) on 4 vCPUs (Intel Xeon).", "r²SCAN+SOC single point with band energies (9 atoms, 72 k-points, with a search for the band edges over many further k-points): 66 s on 16 vCPUs (Intel Xeon).", "Together these used 24 vCPU-minutes."]}}